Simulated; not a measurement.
{"formula": "Rb3PuBr7", "space_group": "Cm", "property": "magnetic ground state among collinear orders", "method": {"name": "r²SCAN+U (U = 1 eV on Pu)", "program": "dft", "known_error": "Our tests don't give its error for the magnetic order of a compound of Np or Pu, and it can choose the wrong order, or give one to a crystal that really has none."}, "notes": ["The moments are spins alone, and a site's is that within a sphere whose radius is about 0.4 of its atom's shortest bond.", "A label such as Br2 counts that element's sites, in the structure's order.", "The values with spin–orbit coupling rest on a further run, with no atom moved and the spins started along c. All the others leave it out. A small change in an actinide's spin doesn't show that the coupling matters little.", "The moments on plutonium are the spins alone, without the orbital moment, which opposes the spin and is usually as large or larger. The real moments on plutonium, and their order, may be quite different, or they may vanish."], "caution": "Some of these results are doubtful; see the notes after them.", "structure": {"cell": {"a": 9.74, "b": 10.44, "c": 9.308, "beta": 108.99}, "sites": [["Rb", "2a", 0, 0, 0], ["Rb", "4b", 0.0695, 0.267, 0.5554], ["Pu", "2a", 0.4897, 0, 0.0752], ["Br", "2a", 0.3639, 0, 0.3082], ["Br", "2a", 0.6058, 0, 0.8397], ["Br", "2a", 0.8857, 0, 0.6198], ["Br", "4b", 0.1748, 0.3123, 0.235], ["Br", "4b", 0.2968, 0.1811, 0.9094]], "relaxed_in": "r²SCAN+U (U = 1 eV on Pu)", "starting_structure": "a calculated one from the Alexandria database"}, "values": {"magnetic_order": "antiferromagnetic", "kind_of_order_is_decided_in_this_method": false, "net_moment_μB_per_formula_unit": 0.0, "site_moments_μB": {"Pu": [4.04, -4.04], "Br2": [0.03, -0.03], "Br4": [0.04, -0.04], "Br5": [0.04, -0.04]}, "with_spin_orbit": {"sizes_of_spin_moments_μB": {"Pu": 3.84}}, "without_it_on_the_same_k_points": {"sizes_of_spin_moments_μB": {"Pu": 4.04}}, "list_of_orders": [{"order": "the ground state's order (spins opposed in all of the Pu–Pu pairs at 7.14 Å and none at 9.31 Å)", "energy_meV_per_magnetic_atom": -0.6}, {"order": "spins opposed in half of the Pu–Pu pairs at 7.14 Å and all at 9.31 Å", "energy_meV_per_magnetic_atom": -0.4}, {"order": "spins opposed in half of the Pu–Pu pairs at 7.14 Å and none at 9.31 Å", "energy_meV_per_magnetic_atom": -0.3}, {"order": "spins opposed in all of the Pu–Pu pairs at 7.14 Å and all at 9.31 Å", "energy_meV_per_magnetic_atom": -0.2}, {"order": "parallel spins", "energy_meV_per_magnetic_atom": 0}]}, "ground_state": {"method": "r²SCAN+U", "program": "dft", "energy_above_hull_meV_per_atom": 52}, "notes_on_the_results": {"notes": ["By their coarse meshes of k-points, the list's energies can be several meV off.", "The crystal's relaxation moved far from the starting structure.", "The magnetic order is undecided, since the lowest states are too close to rank with confidence. One of them has a net moment of 4.0 μB per formula unit, and the values are for another. Spins are opposed in all of the Pu–Pu pairs at 7.14 Å and in none at 9.31 Å. The spins form alternating (010) layers, 5.2 Å apart. With its spins parallel, the net moment is 4.00 μB per formula unit, which counts the spin outside the spheres too. The spins lie 7.1 Å or more apart and hardly couple, so they would be paramagnetic at all but the lowest temperatures.", "This is the lowest state found from ten collinear starts. The list's distances and energies, per Pu, are from rougher runs with fewer k-points, on the structure relaxed from parallel spins. With the full k-points, and relaxed only where that promised a gain, this state lies 0.6 meV per Pu below parallel spins. Relaxing this order promised next to no gain, so its structure is the one to which the parallel start relaxed. The list leaves out further states, from 0.0 up.", "The electrons with a U may settle in several states, and this is the lowest that a search found in this cell."]}}